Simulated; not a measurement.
{"formula": "LaZnFeTiO6", "space_group": "Pc", "property": "refractive index and optical absorption", "method": {"name": "r²SCAN+U by independent particles, moved to HSE06's gap, without excitons, local fields, phonons or spin–orbit coupling", "program": "dft", "known_error": "We have no test on magnets, and in our tests on 54 other crystals with direct gaps over 1.2 eV, it missed the refractive index measured below the gap by 3% on average."}, "notes": ["In a magnet one shift for all transitions is crude, and those within an ion's own shell, which colour many such crystals, are missing. r²SCAN+U misplaces the f levels of La, so the transitions from or to them are unreliable.", "The onsets share the error of HSE06's gap. In our tests on 44 magnetic insulators of 3d metals, HSE06 missed the measured gap, mostly an edge of absorption, by 0.7 eV on average, and was usually too wide.", "Coordinates of k are in the reciprocal axes of the conventional cell.", "The remaining notes are on the crystal's structure and ground state.", "In our tests on oxides, the gap in r²SCAN with a U missed measured ones by 0.5 eV on average, and was about as often too wide as too narrow.", "r²SCAN+U can choose the wrong magnetic order, or give one to a crystal that really has none."], "values": {"refractive_index_at_long_wavelengths": 2.14, "electronic_permittivity": 4.57, "refractive_index_at_589_nm": 2.21, "refractive_index_at_589_nm_by_polarisation": {"at 20° from c": 2.17, "at 16° from a": 2.22, "along b": 2.23}, "birefringence_at_long_wavelengths": 0.049, "birefringence_at_589_nm": 0.053, "abbe_number": 23, "onset_of_direct_absorption_at_1_per_μm_eV": 3.85, "onset_above_band_gap_eV": 0.05, "onset_of_direct_absorption_at_10_per_μm_eV": 4.28, "direct_absorption_at_589_nm_per_μm": 0, "efficiency_of_an_ideal_solar_cell_0.5_μm_thick_by_direct_absorption_percent": 0.2}, "structure": {"cell": {"a": 5.349, "b": 6.135, "c": 9.103, "beta": 125.83}, "sites": [["La", "2a", 0, 0.1555, 0], ["Zn", "2a", 0.4987, 0.1451, 0.5007], ["Fe", "2a", 0.2414, 0.3099, 0.7408], ["Ti", "2a", 0.7511, 0.3116, 0.257], ["O", "2a", 0.062, 0.103, 0.3028], ["O", "2a", 0.3726, 0.4262, 0.2063], ["O", "2a", 0.4665, 0.0941, 0.7006], ["O", "2a", 0.533, 0.2306, 0.0038], ["O", "2a", 0.8448, 0.2255, 0.498], ["O", "2a", 0.95, 0.4395, 0.7909]], "relaxed_in": "r²SCAN+U (U = 2.5 eV on Fe and 1.4 eV on Ti)", "starting_structure": "a calculated one from the Alexandria database"}, "ground_state": {"method": "r²SCAN+U", "program": "dft", "energy_above_hull_meV_per_atom": 89, "magnetic_order": "antiferromagnetic"}, "notes_on_the_results": {"notes": ["Every transition is moved up by 1.08 eV, which makes the least direct gap 3.82 eV, as in HSE06. The band gap in HSE06 is 3.80 eV, and without phonons nothing is absorbed between the two.", "The transition across r²SCAN+U's least direct gap, at the zone-boundary point k = (0.5, 0, 0), is weak: its Kane energy 2|p|²/m is 0.03 eV, as a mean over polarisations. No transition at that point up to 3.0 eV higher has a mean Kane energy of 1 eV.", "The polarisations' onsets lie close together: their spread, from where one reaches 1 per μm to where all do, is 0.03 eV.", "Up to 11 eV, the mean ε₂, smoothed by 0.1 eV, has a peak of 5.0 at 8.2 eV."]}, "run_times": {"this_property": ["HSE06 single point with band energies (20 atoms, 36 k-points, bands at 8 k-points, spin-polarised): 79 s on 16 vCPUs (AMD EPYC).", "r²SCAN+U single point with independent-particle optics (20 atoms, 144 k-points, 186 bands, k·p interpolation between the k-points, spin-polarised): 2.7 min on 16 vCPUs (AMD EPYC).", "r²SCAN+U single point with independent-particle optics (20 atoms, 144 k-points, 1 k-point for the optics, 75 empty bands, spin-polarised): 1.8 min on 16 vCPUs (AMD EPYC).", "Together these used 93 vCPU-minutes."]}}